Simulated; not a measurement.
{"formula": "Zn5In", "space_group": "Cmmm", "property": "Bader charges", "method": {"name": "r²SCAN, with Bader's analysis of the density", "program": "our DFT code", "known_error": "In our tests on over 100 crystals, our DFT code's and VASP's mean charges of an element differed by 0.01 e in the median, and by about 0.3 e at most, in perchlorates, where our DFT code's match a calculation with all the electrons."}, "notes": ["A Bader charge is not an oxidation state: in a salt it's usually smaller, and in an alloy it also counts how the atoms share the space.", "Our own script averages the atoms' charges, and gives any maximum of the density on a bond between two like atoms of a non-metal or metalloid to those atoms.", "Electrons between the atoms, as in an electride, count as an atom's unless the density has a maximum there."], "values": {"mean_charges_e": {"Zn": -0.01, "In": 0.05}, "mean_basin_volumes_Å3": {"Zn": 15.5, "In": 20.2}}, "structure": {"cell": {"a": 4.016, "b": 12.024, "c": 4.038}, "sites": [["Zn", "2a", 0, 0, 0], ["Zn", "4i", 0, 0.324, 0], ["Zn", "4j", 0, 0.1753, 0.5], ["In", "2c", 0.5, 0, 0.5]], "relaxed_in": "r²SCAN", "starting_structure": "a calculated one from the Alexandria database"}, "ground_state": {"method": "r²SCAN", "program": "our DFT code", "energy_above_hull_meV_per_atom": 94, "magnetic_order": "none"}, "run_times": {"this_property": ["Our DFT code, r²SCAN single point with Bader charges (6 atoms, 864 k-points): 43 s on 4 vCPUs (Intel Xeon)."]}}